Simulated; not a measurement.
{"formula": "Yb7Au3", "space_group": "P6_3mc", "property": "electric field gradients and quadrupole couplings", "method": {"name": "r²SCAN", "program": "dft", "known_error": "These runs use's own PAW data, which differ from the ground state's."}, "notes": ["The gradients are for atoms at rest. Vzz is the tensor's principal value of largest size. A coupling is the size of eQVzz/h, for the isotope's tabulated quadrupole moment Q (Stone, IAEA, INDC(NDS)-0833, 2021). A site's number counts its element's sites in the structure's order.", "Spin–orbit coupling is left out, which can move the gradients at and beside Yb and Au. In our tests it moved some heavy elements' by next to nothing, and Bi's in Bi₂Se₃ by over half.", "The remaining notes are on the crystal's structure and ground state.", "r²SCAN binds trivalent Yb too weakly, by about 0.6 eV for each Yb atom beyond its usual error, and divalent YbCl₂ by 0.4, in our tests against measurement. It also puts Yb's filled 4f levels too high, which narrows the gap of a compound of divalent Yb or closes it."], "caution": "Some of these results are doubtful; see the notes after them.", "structure": {"cell": {"a": 10.128, "c": 6.401}, "sites": [["Yb", "2b", "1/3", "2/3", 0], ["Yb", "6c", 0.126, 0.874, 0.2009], ["Yb", "6c", 0.4605, 0.5395, 0.488], ["Au", "6c", 0.1897, 0.8103, 0.7662]], "relaxed_in": "r²SCAN", "starting_structure": "a calculated one from the Materials Project"}, "values": {"sites": {"Yb1": {"Vzz_1e21_V_per_m2": null}, "Yb2": {"Vzz_1e21_V_per_m2": null}, "Yb3": {"Vzz_1e21_V_per_m2": null}, "Au": {"Vzz_1e21_V_per_m2": 15.1, "asymmetry": 0.32, "Vzz_axis": "at 48° to its shortest bond (to Yb)", "isotope": "197Au", "quadrupole_coupling_size_MHz": 200, "highest_NQR_line_MHz": 101}}}, "ground_state": {"method": "r²SCAN", "program": "dft", "energy_above_hull_meV_per_atom": 0, "magnetic_order": "none"}, "notes_on_the_results": {"notes": ["In 10²¹ V/m², Vzz comes out as −1.17 (asymmetry 0.00) at Yb1, +13.0 (asymmetry 0.83) at Yb2 and +11.5 (asymmetry 0.47) at Yb3. That isn't given as a value, since the f shell may be partly filled, and this calculation can't be relied on for which of its orbitals are filled.", "By Löwdin's projections in the DFT code, Au's d orbitals hold 9.57 electrons, and dxy + dx²−y² − (dxz + dyz)/2 − dz² is +0.01, with z along the axis of Vzz. These counts move charge from anions to cations, so they compare only between sites with like neighbours, and to about 0.03 electron. A positive imbalance makes Vzz more positive, but uneven p orbitals, which aren't counted, often outweigh it.", "The gradient at Au is less sure than the known error says. Those of linear gold(I) were 11 to 38% too small, and those of square-planar gold(III) up to 1.9 mm/s off, most of all where the measured one is near zero.", "Where the asymmetry is near 1, Vzz's sign and axis say little."]}, "run_times": {"this_property": ["r²SCAN single point with electric field gradients (20 atoms, 490 k-points): 2.2 min on 16 vCPUs (Intel Xeon).", "r²SCAN single point with electric field gradients on a coarser k-mesh as a check (20 atoms, 200 k-points): 2.1 min on 4 vCPUs (Intel Xeon).", "r²SCAN single point (20 atoms, 200 k-points): 78 s on 16 vCPUs (AMD EPYC).", "Together these used 65 vCPU-minutes."]}}